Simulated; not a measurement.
{"material": "amorphous SiO₂/largely crystalline HfO₂ with an oxide layer of 75% P and 25% Li", "family": "dipole layers between amorphous silica and largely crystalline hafnia", "design": {"dopant": "Li", "codopant": "P", "share": 75}, "added_cations_1e14_per_cm2": {"Li": 1.81, "P": 5.44}, "method": "Learned potentials made this structure. NEP89 quenched the two films, and PET-MAD relaxed them, and then, with every mass set to 25 u, melted the middle of the stack at 5000 K, held it at 3200 K for 4.5 ps, cooled it to 1400 K in 9 ps and then to 100 K, and relaxed it. r²SCAN at 500 eV (PAW, Γ point, dipole correction) then relaxed it for up to 12 steps, towards 0.12 eV/Å. Atoms tagged 0 stayed where the potentials put them, and those tagged 2 moved as one body. The undoped stacks' and crystalline oxides' values were calculated beforehand in the DFT code, with the same PAW files. A threshold shift is the vacuum step of a blank, which is the same stack with a layer of HfO₂, less this stack's. In trials with P alone, no chain of bonds joined the silica to the hafnia in 3 of 16 cells. The shift of such a cell is that of two separate faces with the oxide between them, and not of a bonded gate stack.", "check_against_measurements": "This method missed its check: for six elements, differences between mean shifts were 0.32 V off, where 0.25 was allowed and predicting no change gives 0.44. That supports a large change's direction, and not its size. The other quantities are unchecked. No measured shift was compared for Li. No measured shift was compared for P.", "limits": "There is no silicon channel, gate metal or fixed charge, and the layer was put at the interface by hand. The potentials have no explicit long-range electrostatics. PET-MAD's energies favour large dipoles more than r²SCAN's do, so it probably exaggerates differences between layers. The slab's free faces can set its gap. The melt's height is fixed by an assumed volume for each oxide, which the added thickness mostly repeats.", "note": "This is one small glass. Its step scatters from glass to glass by 0.6 to 1.2 V, depending on the layer, so only the mean of many is a prediction. A state's shares are as the DFT code divides it among the atoms, and another division would give other shares.", "zero_of_the_shifts": "The blank only adds HfO₂ to HfO₂, which should shift nothing, yet its vacuum step lies 0.26 ± 0.05 V from that of the stack with no layer, for an unknown cause. So the zero of these shifts is unsure by about that much, and those from the blank were mostly more negative than the measured ones.", "threshold_shift_of_all_cells_V": {"mean": -0.681, "standard_error": 0.123, "cells": 127, "mean_from_the_stack_with_no_layer": -0.417}, "r2SCAN": {"vacuum_step_hafnia_less_silica_eV": -0.803, "slab_gap_eV": 4.091, "highest_filled_state_shares": {"Si": 0.0, "O": 0.95, "Hf": 0.01, "P": 0.03, "Li": 0.01}, "lowest_empty_state_shares": {"Si": 0.0, "O": 0.39, "Hf": 0.61, "P": 0.0, "Li": 0.0}, "threshold_shift_V": -0.976, "largest_force_left_eV_per_angstrom": 0.057, "dopants": {"Li": {"effective_coordination_number": 3.09, "oxygen_bond_angstrom": 1.848, "share_of_its_oxygens_on_Si": 0.29, "share_of_its_oxygens_on_Hf": 0.29}, "P": {"effective_coordination_number": 3.87, "oxygen_bond_angstrom": 1.533, "share_of_its_oxygens_on_Si": 0.22, "share_of_its_oxygens_on_Hf": 0.52}}, "Si_O_Si_bridges": 43, "oxygens_on_one_Si": 11, "O_O_bonds": 0}, "structure_from_the_learned_potentials": {"cell_angstrom": [10.5, 10.5, 30.0], "elements": "Si O O Si O O O O O O O O O O Si O O O O Si O Si O Si O O O Si O O Si O Si Si O O O O O Si O O Si Si Si Si Si O O O O O O Si Si O O O Si Si Si Si O O O O O O Si Si O O O O O Hf O O Hf Hf O O O Hf Hf O Hf O Hf O O Hf O O O O O O O O O O Hf Hf O Hf O Hf Hf Hf O O Hf O O O O O O O O Hf O O O O O O Hf O O Hf O Hf Hf O Hf O Hf Hf Hf O O O O O O O P O P O Li O O O Li O P O O O O O P P P O", "tags": "011000001100101101111111010100100110011011101011111001101100001100000110122221121212221222111222221221211121111121112211121121211222111122212122111111111111111111111111", "positions_angstrom": [[5.218, 5.362, 8.125], [4.689, 6.946, 11.794], [10.151, 2.083, 9.17], [4.324, 3.213, 6.236], [1.137, 1.319, 6.052], [6.629, 0.207, 6.254], [0.399, 10.289, 8.206], [4.559, 6.758, 7.566], [5.24, 5.401, 9.706], [2.824, 8.756, 11.969], [2.836, 3.386, 5.594], [2.194, 7.564, 6.782], [1.027, 8.142, 9.933], [7.838, 1.337, 8.372], [0.956, 3.014, 9.292], [8.964, 5.982, 10.437], [4.456, 1.588, 6.365], [9.189, 9.208, 10.104], [1.254, 1.808, 14.869], [8.883, 1.47, 12.52], [8.078, 7.735, 12.067], [4.33, 9.939, 9.535], [3.575, 0.655, 10.241], [10.413, 1.169, 18.585], [0.028, 6.51, 5.633], [1.168, 10.472, 10.907], [10.154, 7.907, 7.787], [1.356, 8.917, 11.361], [5.563, 3.87, 5.36], [4.366, 4.037, 7.658], [1.375, 2.248, 13.318], [4.326, 9.26, 6.413], [7.028, 4.199, 6.062], [9.303, 4.916, 9.249], [0.088, 8.534, 12.285], [3.38, 8.829, 8.778], [7.637, 2.713, 6.27], [5.146, 9.214, 10.719], [2.519, 1.315, 12.653], [1.472, 2.885, 6.33], [6.685, 5.358, 11.787], [8.738, 5.37, 13.2], [4.429, 8.488, 11.987], [0.607, 7.782, 6.464], [5.15, 5.504, 11.311], [0.201, 0.11, 6.585], [9.088, 8.975, 11.766], [9.275, 9.756, 15.614], [10.461, 1.921, 12.603], [7.59, 1.093, 16.377], [8.697, 10.343, 12.525], [1.792, 2.91, 7.922], [9.182, 0.542, 6.273], [8.128, 6.104, 11.902], [8.575, 2.179, 9.52], [9.522, 5.233, 7.683], [8.2, 3.753, 9.361], [1.883, 2.552, 10.492], [10.381, 8.952, 9.019], [7.81, 1.194, 6.77], [5.103, 0.162, 6.806], [3.623, 8.076, 7.352], [0.359, 4.498, 9.651], [8.28, 1.818, 11.042], [5.194, 0.178, 8.414], [0.514, 9.245, 5.749], [6.644, 5.122, 7.357], [0.252, 3.848, 5.857], [9.777, 5.136, 6.096], [2.311, 1.112, 11.072], [4.034, 4.468, 11.912], [8.309, 4.967, 5.374], [0.236, 1.912, 20.064], [5.444, 8.505, 22.815], [5.445, 5.786, 22.631], [1.948, 7.041, 24.213], [1.946, 5.787, 22.631], [1.288, 0.039, 18.777], [5.614, 5.07, 20.328], [5.442, 1.785, 24.204], [9.331, 10.406, 18.681], [3.692, 0.492, 24.569], [3.663, 9.99, 20.93], [7.193, 9.623, 23.101], [0.194, 4.378, 23.119], [1.942, 3.26, 22.822], [0.339, 4.948, 17.344], [7.191, 2.933, 24.638], [8.941, 1.786, 24.207], [8.944, 3.264, 22.826], [7.462, 4.478, 21.012], [7.389, 0.829, 18.465], [8.967, 2.232, 18.448], [7.193, 8.187, 24.635], [1.938, 0.537, 22.618], [8.948, 5.792, 22.637], [8.941, 0.538, 22.618], [1.946, 8.508, 22.815], [10.466, 4.479, 21.081], [0.192, 2.932, 24.64], [5.442, 0.535, 22.617], [6.84, 4.539, 16.009], [3.694, 4.375, 23.111], [2.02, 0.737, 20.587], [1.372, 4.422, 18.9], [3.91, 10.099, 17.364], [3.696, 8.189, 24.634], [1.775, 5.568, 20.403], [8.254, 4.082, 14.66], [8.881, 6.201, 20.499], [8.627, 7.958, 19.543], [0.438, 1.82, 17.159], [5.445, 7.039, 24.214], [0.252, 7.001, 20.55], [3.685, 4.872, 20.904], [3.55, 1.991, 20.383], [7.191, 0.491, 24.574], [3.697, 5.744, 24.586], [5.242, 0.836, 18.382], [4.765, 8.654, 18.366], [2.458, 8.627, 17.06], [3.695, 9.624, 23.097], [7.041, 2.022, 20.153], [1.858, 3.67, 16.401], [7.195, 5.744, 24.591], [6.711, 9.915, 19.98], [8.945, 8.51, 22.823], [0.462, 9.736, 21.056], [8.973, 3.172, 20.189], [5.444, 3.26, 22.82], [0.202, 5.745, 24.594], [1.941, 1.785, 24.206], [9.17, 4.914, 18.962], [5.187, 0.865, 20.472], [6.591, 8.188, 18.763], [6.903, 6.624, 17.414], [0.196, 9.626, 23.099], [0.189, 0.491, 24.574], [8.947, 7.042, 24.219], [10.423, 8.798, 19.427], [7.194, 4.378, 23.116], [6.525, 6.762, 20.236], [3.692, 2.933, 24.635], [0.199, 8.188, 24.633], [0.374, 7.427, 17.884], [2.53, 6.968, 19.007], [6.939, 9.702, 14.747], [9.728, 4.276, 15.849], [1.93, 7.337, 17.626], [5.07, 8.961, 13.383], [5.478, 10.174, 14.304], [1.962, 5.902, 11.829], [3.219, 5.107, 15.774], [4.65, 9.942, 15.585], [1.826, 3.774, 13.107], [3.248, 5.588, 14.03], [0.87, 6.193, 10.515], [2.869, 1.34, 16.736], [7.904, 10.134, 15.946], [1.887, 6.16, 16.642], [5.955, 4.554, 18.443], [7.3, 9.439, 17.258], [5.414, 0.981, 13.672], [4.679, 5.688, 16.635], [6.056, 5.381, 17.076], [1.688, 2.166, 16.321], [2.746, 5.034, 12.759], [8.194, 2.354, 13.673]]}, "structure_after_r2SCAN": {"cell_angstrom": [10.5, 10.5, 30.0], "elements": "Si O O Si O O O O O O O O O O Si O O O O Si O Si O Si O O O Si O O Si O Si Si O O O O O Si O O Si Si Si Si Si O O O O O O Si Si O O O Si Si Si Si O O O O O O Si Si O O O O O Hf O O Hf Hf O O O Hf Hf O Hf O Hf O O Hf O O O O O O O O O O Hf Hf O Hf O Hf Hf Hf O O Hf O O O O O O O O Hf O O O O O O Hf O O Hf O Hf Hf O Hf O Hf Hf Hf O O O O O O O P O P O Li O O O Li O P O O O O O P P P O", "tags": "011000001100101101111111010100100110011011101011111001101100001100000110122221121212221222111222221221211121111121112211121121211222111122212122111111111111111111111111", "positions_angstrom": [[5.218, 5.362, 8.125], [4.786, 6.938, 11.792], [10.155, 2.077, 9.147], [4.324, 3.213, 6.236], [1.137, 1.319, 6.052], [6.629, 0.207, 6.254], [0.399, 10.289, 8.206], [4.559, 6.758, 7.566], [5.264, 5.389, 9.704], [2.87, 8.708, 11.941], [2.836, 3.386, 5.594], [2.194, 7.564, 6.782], [1.048, 8.153, 9.908], [7.838, 1.337, 8.372], [0.959, 3.001, 9.292], [9.004, 6.004, 10.41], [4.456, 1.588, 6.365], [9.202, 9.2, 10.108], [1.334, 1.904, 14.858], [8.953, 1.477, 12.514], [8.11, 7.742, 12.07], [4.342, 9.93, 9.534], [3.585, 0.639, 10.24], [10.48, 1.37, 18.506], [0.028, 6.51, 5.633], [1.198, 10.458, 10.94], [10.154, 7.907, 7.787], [1.397, 8.894, 11.349], [5.563, 3.87, 5.36], [4.366, 4.037, 7.658], [1.437, 2.287, 13.294], [4.326, 9.26, 6.413], [7.028, 4.199, 6.062], [9.312, 4.907, 9.245], [0.132, 8.483, 12.265], [3.38, 8.829, 8.778], [7.637, 2.713, 6.27], [5.181, 9.202, 10.699], [2.576, 1.33, 12.653], [1.472, 2.885, 6.33], [6.766, 5.341, 11.763], [8.842, 5.375, 13.154], [4.483, 8.472, 11.974], [0.607, 7.782, 6.464], [5.226, 5.491, 11.312], [0.201, 0.11, 6.585], [9.138, 8.97, 11.772], [9.375, 10.093, 15.466], [10.527, 1.951, 12.582], [7.586, 1.296, 16.254], [8.796, 10.349, 12.521], [1.792, 2.91, 7.922], [9.182, 0.542, 6.273], [8.19, 6.116, 11.882], [8.584, 2.176, 9.518], [9.522, 5.233, 7.683], [8.207, 3.753, 9.37], [1.893, 2.534, 10.483], [10.381, 8.952, 9.019], [7.81, 1.194, 6.77], [5.103, 0.162, 6.806], [3.623, 8.076, 7.352], [0.362, 4.483, 9.641], [8.328, 1.808, 11.042], [5.194, 0.178, 8.414], [0.514, 9.245, 5.749], [6.644, 5.122, 7.357], [0.252, 3.848, 5.857], [9.777, 5.136, 6.096], [2.335, 1.106, 11.08], [4.14, 4.452, 11.956], [8.309, 4.967, 5.374], [0.3, 2.118, 19.979], [5.529, 8.741, 22.689], [5.53, 6.022, 22.505], [2.033, 7.277, 24.086], [2.031, 6.023, 22.505], [1.348, 0.24, 18.663], [5.692, 5.244, 20.196], [5.527, 2.021, 24.078], [9.397, 10.612, 18.592], [3.777, 0.728, 24.443], [3.737, 10.198, 20.792], [7.278, 9.859, 22.975], [0.28, 4.614, 22.992], [2.026, 3.496, 22.696], [0.43, 5.145, 17.227], [7.276, 3.169, 24.512], [9.026, 2.021, 24.081], [9.029, 3.5, 22.7], [7.561, 4.699, 20.876], [7.454, 1.032, 18.348], [9.03, 2.426, 18.349], [7.278, 8.423, 24.509], [2.022, 0.773, 22.492], [9.033, 6.028, 22.511], [9.026, 0.774, 22.492], [2.031, 8.743, 22.688], [10.551, 4.712, 20.947], [0.277, 3.168, 24.514], [5.527, 0.77, 22.491], [6.917, 4.669, 15.912], [3.779, 4.611, 22.985], [2.106, 0.946, 20.465], [1.48, 4.648, 18.769], [4.02, 10.293, 17.202], [3.781, 8.425, 24.507], [1.873, 5.795, 20.27], [8.333, 4.112, 14.62], [8.996, 6.396, 20.375], [8.712, 8.15, 19.438], [0.541, 2.109, 17.141], [5.53, 7.275, 24.088], [0.348, 7.217, 20.414], [3.764, 5.096, 20.784], [3.627, 2.207, 20.267], [7.276, 0.727, 24.448], [3.782, 5.98, 24.46], [5.308, 1.028, 18.258], [4.884, 8.835, 18.152], [2.523, 8.851, 16.901], [3.78, 9.86, 22.971], [7.079, 2.242, 20.029], [1.964, 3.876, 16.262], [7.28, 5.98, 24.465], [6.79, 10.112, 19.829], [9.03, 8.746, 22.697], [0.544, 9.949, 20.935], [9.053, 3.385, 20.072], [5.53, 3.496, 22.693], [0.287, 5.981, 24.468], [2.026, 2.021, 24.079], [9.273, 5.113, 18.822], [5.259, 1.08, 20.342], [6.703, 8.372, 18.618], [7.009, 6.79, 17.276], [0.281, 9.862, 22.973], [0.274, 0.727, 24.448], [9.032, 7.278, 24.093], [10.508, 9.005, 19.31], [7.279, 4.614, 22.99], [6.534, 6.951, 20.065], [3.777, 3.169, 24.509], [0.284, 8.424, 24.507], [0.435, 7.655, 17.728], [2.586, 7.212, 18.859], [7.027, 9.828, 14.651], [9.808, 4.381, 15.778], [1.987, 7.564, 17.472], [5.126, 8.963, 13.37], [5.592, 10.272, 14.12], [2.072, 5.823, 11.611], [3.291, 5.321, 15.651], [4.734, 10.279, 15.4], [1.9, 3.807, 13.067], [3.19, 5.754, 13.902], [0.901, 6.201, 10.406], [2.964, 1.569, 16.722], [7.984, 10.355, 15.824], [1.962, 6.376, 16.506], [5.972, 4.764, 18.297], [7.452, 9.618, 17.128], [5.596, 0.966, 13.286], [4.794, 5.922, 16.421], [6.134, 5.573, 16.93], [1.787, 2.375, 16.269], [2.795, 5.059, 12.667], [8.27, 2.37, 13.661]]}, "run_times": ["melt and quench of 2 cells with the learned potential PET-MAD, 64 runs (168 atoms): 2,181 to 4,657 s each on 4 vCPUs (AMD EPYC, Intel Xeon).", "r²SCAN relaxation, 128 runs (168 atoms): 106 to 568 s each on 16 vCPUs (AMD EPYC, Intel Xeon).", "HSE06 single point, 4 runs (168 atoms): 390 to 736 s each on 16 vCPUs (AMD EPYC, Intel Xeon)."]}